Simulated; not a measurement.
{"formula": "BaTi5O11", "space_group": "P2_1/c", "property": "the electronic and static permittivities, Born charges and optical vibrations at Γ", "method": {"name": "the dielectric response, starting from the crystal as relaxed in HSE06+D3", "program": "our DFT code", "run_in": "HSE06+D3", "by_quantity": ["birefringence: HSE06+D3, of the electrons alone, at long wavelengths; in size", "refractive index: HSE06+D3, of the electrons alone, at long wavelengths"], "in_general": "Perturbation theory gives the electronic permittivity and, except in most magnets, the Born charges. Where it can't take the ground state's functional, another stands in. Harmonic vibrations give the ions' part. Against measurements, r²SCAN's electronic permittivity was typically 5% off (HSE06's 2%), at worst 31% high or 66% low, and the top frequency 3%. Across 120 crystals, r²SCAN's static permittivity was typically 4% off below 20, and 21% above. Our DFT code gives the electrons' response and force constants. A repeat uses VASP. Our own scripts take slopes where runs give only forces or Berry phases, impose symmetry and sum rules, find the modes, and apply Gonze and Lee's formulas.", "caveats": ["Our DFT code calculated the response to a field and the vibrations at Γ by perturbation theory in HSE06+D3, for the relaxed crystal. The force constants come from a coarser k-mesh than usual, and are corrected by the change that r²SCAN shows between the two. The field's k-mesh was a little too coarse. So the response is corrected by two thirds of the change that r²SCAN shows from that mesh to a converged one, since HSE06's electronic permittivity changed by about that share in our tests.", "Those differ slightly, which adds to the error of any difference between the runs, and can by itself fail a check."]}, "structure": {"cell": {"a": 7.46, "b": 13.921, "c": 9.828, "beta": 130.21}, "sites": [["Ba", "4e", 0.033, 0.0824, 0.2329], ["Ti", "4e", 0.0242, 0.6617, 0.656], ["Ti", "4e", 0.2396, 0.1746, 0.6896], ["Ti", "4e", 0.2942, 0.6616, 0.0508], ["Ti", "4e", 0.4759, 0.509, 0.7324], ["Ti", "4e", 0.4904, 0.1741, 0.0706], ["O", "4e", 0.0183, 0.6029, 0.8393], ["O", "4e", 0.0135, 0.748, 0.0053], ["O", "4e", 0.2097, 0.5713, 0.6706], ["O", "4e", 0.2349, 0.24, 0.8716], ["O", "4e", 0.249, 0.0867, 0.0265], ["O", "4e", 0.2641, 0.7415, 0.8733], ["O", "4e", 0.2803, 0.0833, 0.5816], ["O", "4e", 0.2972, 0.5905, 0.2271], ["O", "4e", 0.4816, 0.2416, 0.2431], ["O", "4e", 0.4983, 0.0979, 0.9109], ["O", "4e", 0.5068, 0.5752, 0.1056]], "relaxed_in": "HSE06+D3", "starting_structure": "a measured one from the Crystallography Open Database"}, "values": {"electronic_permittivity": 4.93, "static_permittivity": 40.0, "refractive_index": 2.219, "birefringence": 0.062, "lowest_optical_vibration_at_Γ_in_cm⁻¹": 61, "highest_vibration_at_Γ_without_the_longitudinal_shift_in_cm⁻¹": 880, "highest_vibration_at_Γ_with_the_longitudinal_shift_in_cm⁻¹": 907}, "notes_on_the_results": {"notes": ["Our DFT code calculated the response to a field and the vibrations at Γ by perturbation theory in HSE06+D3, for the relaxed crystal. The force constants come from a coarser k-mesh than usual, and are corrected by the change that r²SCAN shows between the two. The field's k-mesh was a little too coarse. So the response is corrected by two thirds of the change that r²SCAN shows from that mesh to a converged one, since HSE06's electronic permittivity changed by about that share in our tests. Uncorrected, its mean is 4.87.", "Electronic permittivity ε∞, with the ions held: 4.93 along b, and from 4.78 to 5.06 in the plane of a and c, with a mean of 4.93. Well below the gap and above the vibrations, the mean gives a refractive index of 2.219, and the birefringence is 0.062.", "Born charges in e, as means over directions, with their range over an element's sites: Ba +2.99, Ti +5.18 to +5.93, O −3.02 to −2.55.", "Static permittivity, with the ions free and the cell held: 38.8 along b, and from 34.1 to 47.0 in the plane of a and c, with a mean of 40.0. Of the 35.1 that the ions add to the mean, 3.40 comes from the vibration at 239 cm⁻¹ (kinetic energy 61% O and 39% Ti) and 2.89 from that at 179 cm⁻¹ (52% O and 45% Ti). The lowest vibration that adds 0.1 or more is at 84 cm⁻¹ (81% Ba and 13% Ti), and adds 0.25. The polar vibrations' mean frequency, weighted by what each adds and taken over inverse squares, is 190 cm⁻¹.", "Optical vibrations at Γ, without the longitudinal shift, run from 61 to 880 cm⁻¹, and number 201. The lowest one's kinetic energy is 54% Ba, 32% Ti and 13% O, and the highest one's 79% O and 21% Ti. With the field that a long polar wave brings, the highest frequency in any direction is 907 cm⁻¹."]}, "run_times": {"this_calculation": ["Our DFT code, HSE06+D3 DFPT Γ-point phonons with their ground state (68 atoms, 6 k-points): 50 min on 32 vCPUs (AMD EPYC).", "Our DFT code, r²SCAN DFPT Γ-point phonons with their ground state, 2 runs (68 atoms): 3.0 min (6 k-points) and 6.8 min (12 k-points) on 16 vCPUs.", "Our DFT code, HSE06 single point (68 atoms, 4 k-points): 68 s on 16 vCPUs (Intel Xeon).", "Our DFT code, HSE06 DFPT permittivity and Born charges with their ground state (68 atoms, 4 k-points): 27 min on 32 vCPUs (Intel Xeon).", "Our DFT code, r²SCAN DFPT permittivity and Born charges with their ground state (68 atoms, 4 k-points): 6.3 min on 16 vCPUs (Intel Xeon).", "Our DFT code, r²SCAN DFPT permittivity and Born charges with their ground state (68 atoms, 12 k-points, further k-points of its own for the field's response): 1.7 min on 16 vCPUs (AMD EPYC).", "Together these used 46 vCPU-hours."]}}